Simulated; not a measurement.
{"formula": "YScPd4Ga2", "space_group": "P-6m2", "property": "plasma frequency and Fermi velocity", "method": {"name": "r²SCAN", "program": "The DFT code and BoltzTraP2 26.3.1", "known_error": "In our tests on 28 metals, its plasma frequencies missed the measured ones by 13% in the median and were mostly too high, most of all in the magnets Fe and FeSn, at 1.7 and 2.6 times the measured."}, "notes": ["BoltzTraP2 interpolated the bands from 135 irreducible k-points. The sums over the Fermi surface are at 300 K, without spin–orbit coupling. The plasma frequency is Drude's, unscreened. All electrons are taken to have one mean free path λ, which isn't calculated. Correlations that make electrons heavier are left out."], "values": {"plasma_frequency_eV": 4.84, "rms_fermi_velocity_1e5_m_per_s": 5.42, "resistivity_times_mean_free_path_1e-16_ohm_m2": 12.3, "lowest_plasma_frequency_eV": 3.56, "highest_plasma_frequency_eV": 5.37, "resistivity_times_mean_free_path_along_best_axis_1e-16_ohm_m2": 10.2, "resistivity_times_mean_free_path_along_worst_axis_1e-16_ohm_m2": 21.2}, "structure": {"cell": {"a": 4.32, "c": 8.804}, "sites": [["Y", "1a", 0, 0, 0], ["Sc", "1d", "1/3", "2/3", 0.5], ["Pd", "2g", 0, 0, 0.3404], ["Pd", "2h", "1/3", "2/3", 0.1765], ["Ga", "2i", "2/3", "1/3", 0.262]], "relaxed_in": "r²SCAN", "starting_structure": "a calculated one from the Open Quantum Materials Database"}, "ground_state": {"method": "r²SCAN", "program": "dft", "energy_above_hull_meV_per_atom": 14, "magnetic_order": "none"}, "notes_on_the_results": {"notes": ["The plasma frequency is 5.37 eV in the ab plane and 3.56 along c, with a root mean square of 4.84. On their own k-mesh, these sums have 0.54 states per eV and atom at the Fermi level.", "The resistivity times λ is 10.2 × 10⁻¹⁶ Ω m² in the ab plane and 21.2 along c, with a harmonic mean of 12.3."]}, "run_times": {"this_property": ["r²SCAN single point with band energies, 2 runs (8 atoms, 405 k-points): 17 s (bands at 64 k-points) and 31 s (bands at 135 k-points) on 4 vCPUs (AMD EPYC).", "r²SCAN single point with band energies (8 atoms, 405 k-points, bands at 320 k-points): 22 s on 16 vCPUs (AMD EPYC).", "BoltzTraP2, band interpolation and Boltzmann transport, 2 runs (8 atoms, 5 bands): 7 s (64 irreducible k-points) and 7 s (135 irreducible k-points) on 4 vCPUs (AMD EPYC).", "Together these used 10 vCPU-minutes."]}}